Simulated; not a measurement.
{"material": "P4/mcc TaTe₄(110) on I4/m Zr₅Te₄(100)", "family": "joints between two conductors", "design": {"substrate": "Zr5Te4", "film": "TaTe4", "fit": 1}, "method": "One abrupt interface between two stoichiometric slabs in vacuum, at 0 K, with the film strained to the substrate. Indices are on the axes of each space group's standard setting. Each crystal was relaxed beforehand in r²SCAN+rVV10 in VASP. The learned potential PET-MAD ranked its faces and endings, and with D3 chose the arrangement, and but for magnetic metals and some other magnets set the film's thinning and inner displacements and each slab's far face, which DFT holds as they are. r²SCAN+rVV10 in our DFT code (PAW, 480 eV, dipole correction) relaxed up to 6 Å on each side of the interface, and the same atoms of each slab alone, for up to three pairs of endings. The values are those of the pair with the highest work of separation less the cost of its two cuts, which is the potential's less what the bare slabs gain in DFT.", "check_against_measurements": {"summary": "The works were compared with published values for 30 pairs. The 6 pairs of solid elements, whose values rest on estimated surface energies, were 0.27 J/m² off (root mean square), but the 24 of a metal on a carbide, nitride or boride, mostly measured as liquid drops and then raised by 28% (the median by which the solid metals' calculated surface energies exceed their liquids' measured surface tensions), were 1.3 J/m² too high on average, and their differences hardly beat predicting none (1.15 against 1.26 J/m²). The work functions of 41 faces, nearly all of elements, were 0.31 eV off, and 0.11 eV too low on average. Works between other compounds, and the distance, are unchecked. About a fifth of the library was added after this comparison: most of its magnets, ordered alloys and semimetals, every crystal of over 24 atoms, and those with Pr, Nd or a noble gas.", "properties": {"work of separation": {"bar": "missed, with an error in a change of 1.18 J/m², against a bar of 0.45 and 1.44 for predicting no change", "least_change_taken_as_resolved": "1.45 J/m²"}, "contact potential": {"bar": "missed, with an error in a change of 0.41 eV, against a bar of 0.30 and 0.82 for predicting no change", "least_change_taken_as_resolved": "0.45 eV"}}}, "warnings": ["Nothing tests how far the two crystals would react in time, or whether this interface could be grown. Other faces, endings or oxygen contents can give very different values."], "caution": "Some of these results are doubtful; see the notes after them.", "substrate": {"formula": "Zr5Te4", "space_group": "I4/m", "lattice_lengths_A": [10.804, 10.804, 3.87], "face": "(100)", "cells_in_the_ending": 1, "outer_planes_before_relaxing": "Te, Zr at 1.0 Å, Zr at 1.6 Å, Te at 2.5 Å", "on_the_relaxed_bare_face": "each element's outermost atom lies at a depth of 0.0 Å for Te and 1.1 Å for Zr", "bare_work_function_eV": 3.49}, "film": {"formula": "TaTe4", "space_group": "P4/mcc", "lattice_lengths_A": [6.552, 6.552, 6.866], "face": "(110)", "cells_in_the_ending": 1, "outer_planes_before_relaxing": "Te₂, Te₂ at 1.3 Å, Ta₂ at 2.2 Å", "on_the_relaxed_bare_face": "each element's outermost atom lies at a depth of 0.0 Å for Te and 2.2 Å for Ta", "note": "The lattice lengths are the unstrained crystal's, and the bare levels the strained film's.", "bare_work_function_eV": 3.94}, "fit": "2 cells of TaTe₄(110) on 3 of Zr₅Te₄(100), with [1-1-1] along [01-1], in 125.4 Å² and 141 atoms; the film is strained by +1.9% and −3.3% in the plane and −0.5% along its normal", "values": {"work_of_separation_J_per_m2": 0.72, "shortest_distance_across_A": 2.82, "contact_potential_eV": 0.44}, "standard_errors": {}, "definitions": {"work_of_separation_J_per_m2": "The energy to part the interface into two relaxed slabs, with the film still strained.", "shortest_distance_across_A": "The shortest distance between an atom of the substrate and one of the film.", "contact_potential_eV": "The film's work function less the substrate's, on the bare faces that join."}, "search": ["the learned potential PET-MAD, with D3's dispersion, relaxed 32 placings, and has a work of separation of 0.59 J/m² for this one", "Zr₅Te₄ ends, before relaxing and in one cell of its face, in Te, Zr at 1.0 Å, Zr at 1.6 Å, Te at 2.5 Å", "TaTe₄ ends, before relaxing and in one cell of its face, in Te₂, Te₂ at 1.3 Å, Ta₂ at 2.2 Å"], "other_endings": [], "bonding": "shortest distance across 2.82 Å (Te–Zr, the film's atom first); contacts within 1.17 times their covalent radii and 0.7 Å of both atoms' shortest: Te–Zr 4.8 per nm² at 2.82–3.20 Å, Te–Te 1.6 per nm² at 3.11–3.12 Å", "structure": {"cell_A": [[3.87, 10.804, 0.0], [-11.609, 0.0, 0.0], [0.0, 0.0, 44.8]], "symbols": "Te Zr Zr Te Zr Te Zr Zr Te Te Zr Zr Te Zr Te Zr Zr Te Te Zr Zr Te Zr Te Zr Zr Te Te Zr Zr Te Zr Te Zr Zr Te Te Zr Zr Te Zr Te Zr Zr Te Te Zr Zr Te Zr Te Zr Zr Te Te Zr Zr Te Zr Te Zr Zr Te Te Zr Zr Te Zr Te Zr Zr Te Te Zr Zr Te Zr Te Zr Zr Te Te Te Te Te Ta Ta Te Te Te Te Te Te Te Te Ta Ta Te Te Te Te Te Te Te Te Ta Ta Te Te Te Te Te Te Te Te Ta Ta Te Te Te Te Te Te Te Te Ta Ta Te Te Te Te Te Te Te Te Ta Ta Te Te Te Te", "substrate_atoms": 81, "positions_from_the_learned_potential_A": [[-3.87, 10.2, 6.58], [-5.81, 1.25, 7.73], [-5.81, 8.9, 8.35], [-3.87, 3.03, 8.99], [-7.74, 10.79, 9.67], [-7.74, 7.7, 10.17], [-5.8, 2.08, 11.02], [-5.81, 9.36, 11.68], [-5.81, 4.84, 12.01], [-7.74, 0.56, 12.67], [-7.74, 6.83, 12.97], [-7.74, 3.34, 13.6], [-5.8, 8.44, 14.47], [-5.8, 5.4, 15.03], [-5.8, 2.36, 15.59], [-7.74, 7.46, 16.46], [-7.74, 3.97, 17.09], [-3.87, 10.25, 17.39], [-5.8, 5.97, 18.05], [-5.84, 1.45, 18.43], [-5.8, 8.75, 19.01], [-3.88, 3.09, 19.96], [-7.8, 0.06, 20.34], [-7.73, 7.74, 20.95], [-5.73, 1.99, 21.98], [-5.84, 9.48, 22.28], [-7.92, 0.65, 23.25], [-0.0, 10.2, 6.58], [-1.94, 1.25, 7.73], [-1.94, 8.9, 8.35], [-0.0, 3.03, 8.99], [-3.87, 10.79, 9.67], [-3.87, 7.7, 10.17], [-1.94, 2.08, 11.02], [-1.94, 9.36, 11.68], [-1.94, 4.84, 12.01], [-3.87, 0.56, 12.67], [-3.87, 6.83, 12.97], [-3.87, 3.34, 13.6], [-1.93, 8.44, 14.47], [-1.93, 5.4, 15.03], [-1.93, 2.36, 15.59], [-3.87, 7.46, 16.46], [-3.87, 3.97, 17.09], [-0.0, 10.25, 17.39], [-1.94, 5.95, 18.04], [-1.95, 1.42, 18.41], [-1.91, 8.71, 18.98], [0.03, 3.02, 19.79], [-3.83, 0.02, 20.34], [-3.84, 7.82, 21.01], [-1.84, 2.14, 21.89], [-1.97, 9.63, 22.32], [-3.69, 0.5, 23.33], [-7.74, 10.2, 6.58], [-9.68, 1.25, 7.73], [1.93, 8.9, 8.35], [-7.74, 3.03, 8.99], [-0.0, 10.79, 9.67], [-0.0, 7.7, 10.17], [-9.67, 2.08, 11.02], [1.93, 9.36, 11.68], [-9.67, 4.84, 12.01], [0.0, 0.56, 12.67], [0.0, 6.83, 12.97], [-0.0, 3.34, 13.6], [1.93, 8.44, 14.47], [-9.67, 5.4, 15.03], [-9.67, 2.36, 15.59], [0.0, 7.46, 16.46], [0.0, 3.97, 17.09], [-7.74, 10.25, 17.39], [1.93, 5.96, 18.05], [-9.61, 1.45, 18.38], [1.91, 8.73, 19.01], [-7.78, 3.11, 20.05], [-11.59, 0.04, 20.45], [-0.03, 7.81, 21.03], [-9.97, 2.43, 22.16], [2.01, 9.31, 22.44], [-0.01, 0.48, 23.53], [-7.17, 1.2, 38.22], [-8.17, 4.58, 38.22], [2.66, 8.11, 37.23], [-2.51, 8.48, 37.24], [-7.67, 2.89, 35.98], [-9.6, 5.59, 35.98], [-8.54, 0.22, 35.3], [-6.79, 5.55, 35.31], [1.74, 7.45, 33.8], [-1.61, 9.14, 33.8], [-7.45, 9.11, 33.8], [-4.01, 7.47, 33.8], [-8.77, 0.1, 32.43], [-6.57, 5.67, 32.44], [-3.8, 5.59, 31.59], [-5.73, 8.29, 31.59], [-8.5, 8.38, 30.74], [-2.97, 8.21, 30.74], [-5.97, 10.16, 29.43], [-5.49, 6.44, 29.41], [-7.38, 1.03, 29.39], [-7.99, 4.8, 28.97], [2.85, 8.18, 27.67], [-2.79, 8.32, 27.86], [-7.69, 2.73, 27.13], [1.77, 5.62, 26.95], [-8.47, 0.24, 26.29], [-9.1, 3.82, 24.91], [1.92, 7.63, 24.83], [-1.93, 8.94, 25.06], [0.57, 6.61, 38.22], [-0.43, 9.98, 38.22], [-5.08, 2.7, 37.23], [-10.25, 3.08, 37.24], [0.07, 8.29, 35.98], [-5.73, 0.19, 35.98], [-0.8, 5.63, 35.3], [-2.92, 0.15, 35.31], [-6.0, 2.05, 33.8], [-9.35, 3.74, 33.8], [-3.58, 3.71, 33.8], [-0.14, 2.07, 33.8], [-1.03, 5.51, 32.43], [-2.7, 0.27, 32.44], [-11.54, 0.19, 31.59], [-1.86, 2.89, 31.59], [-4.63, 2.98, 30.74], [0.9, 2.8, 30.74], [-2.12, 4.76, 29.41], [-1.62, 1.02, 29.44], [0.29, 6.46, 29.22], [-0.24, 10.08, 29.27], [-4.89, 2.91, 27.86], [-10.51, 2.91, 27.77], [0.01, 8.29, 27.02], [-5.77, 0.21, 27.13], [-0.82, 5.64, 26.05], [-3.1, 0.13, 26.31], [-5.75, 2.58, 25.1], [-0.52, 4.41, 22.96]], "relaxed_positions_A": [[-3.87, 10.2, 6.58], [-5.81, 1.25, 7.73], [-5.81, 8.9, 8.35], [-3.87, 3.03, 8.99], [-7.74, 10.79, 9.67], [-7.74, 7.7, 10.17], [-5.8, 2.08, 11.02], [-5.81, 9.36, 11.68], [-5.81, 4.84, 12.01], [-7.74, 0.56, 12.67], [-7.74, 6.83, 12.97], [-7.74, 3.34, 13.6], [-5.8, 8.44, 14.47], [-5.8, 5.4, 15.03], [-5.8, 2.36, 15.59], [-7.74, 7.46, 16.46], [-7.74, 3.97, 17.09], [-3.87, 10.25, 17.39], [-5.81, 5.96, 18.05], [-5.84, 1.48, 18.42], [-5.82, 8.71, 18.96], [-3.9, 3.1, 19.96], [-7.79, 0.08, 20.35], [-7.72, 7.78, 21.0], [-5.73, 2.19, 22.1], [-5.78, 9.54, 22.29], [-7.86, 0.7, 23.25], [-0.0, 10.2, 6.58], [-1.94, 1.25, 7.73], [-1.94, 8.9, 8.35], [-0.0, 3.03, 8.99], [-3.87, 10.79, 9.67], [-3.87, 7.7, 10.17], [-1.94, 2.08, 11.02], [-1.94, 9.36, 11.68], [-1.94, 4.84, 12.01], [-3.87, 0.56, 12.67], [-3.87, 6.83, 12.97], [-3.87, 3.34, 13.6], [-1.93, 8.44, 14.47], [-1.93, 5.4, 15.03], [-1.93, 2.36, 15.59], [-3.87, 7.46, 16.46], [-3.87, 3.97, 17.09], [0.0, 10.25, 17.39], [-1.94, 5.95, 18.05], [-1.97, 1.43, 18.4], [-1.91, 8.71, 18.94], [0.03, 3.01, 19.79], [-3.84, 0.05, 20.37], [-3.84, 7.83, 20.98], [-1.87, 2.14, 21.85], [-1.97, 9.66, 22.34], [-3.75, 0.58, 23.36], [-7.74, 10.2, 6.58], [-9.68, 1.25, 7.73], [1.93, 8.9, 8.35], [-7.74, 3.03, 8.99], [-0.0, 10.79, 9.67], [-0.0, 7.7, 10.17], [-9.67, 2.08, 11.02], [1.93, 9.36, 11.68], [-9.67, 4.84, 12.01], [0.0, 0.56, 12.67], [0.0, 6.83, 12.97], [0.0, 3.34, 13.6], [1.93, 8.44, 14.47], [-9.67, 5.4, 15.03], [-9.67, 2.36, 15.59], [0.0, 7.46, 16.46], [0.0, 3.97, 17.09], [-7.74, 10.25, 17.39], [1.93, 5.96, 18.05], [-9.61, 1.46, 18.38], [1.93, 8.7, 18.97], [-7.78, 3.11, 20.06], [-11.59, 0.06, 20.45], [-0.04, 7.84, 21.01], [-9.98, 2.45, 22.16], [1.96, 9.35, 22.47], [-0.0, 0.49, 23.53], [-7.16, 1.06, 38.28], [-8.15, 4.44, 38.28], [2.67, 7.97, 37.3], [-2.5, 8.34, 37.3], [-7.66, 2.75, 36.05], [-9.59, 5.45, 36.04], [-8.53, 0.08, 35.36], [-6.78, 5.41, 35.37], [1.76, 7.31, 33.86], [-1.6, 9.0, 33.87], [-7.44, 8.97, 33.86], [-4.0, 7.33, 33.86], [-8.76, -0.04, 32.49], [-6.56, 5.53, 32.5], [-3.79, 5.45, 31.65], [-5.72, 8.15, 31.65], [-8.49, 8.24, 30.8], [-2.95, 8.07, 30.8], [-5.91, 10.06, 29.5], [-5.54, 6.27, 29.49], [-7.37, 0.99, 29.41], [-8.03, 4.66, 28.81], [2.85, 8.13, 27.71], [-2.81, 8.09, 27.94], [-7.55, 2.58, 26.98], [1.6, 5.68, 26.92], [-8.35, 0.15, 26.28], [-9.2, 3.77, 24.97], [1.84, 7.64, 24.84], [-1.97, 8.83, 25.08], [0.58, 6.47, 38.28], [-0.42, 9.84, 38.28], [-5.07, 2.56, 37.3], [-10.24, 2.94, 37.3], [0.08, 8.15, 36.05], [-5.72, 0.05, 36.04], [-0.79, 5.49, 35.36], [-2.91, 0.01, 35.37], [-5.98, 1.91, 33.86], [-9.34, 3.6, 33.87], [-3.57, 3.57, 33.86], [-0.13, 1.93, 33.86], [-1.02, 5.37, 32.49], [-2.69, 0.13, 32.5], [-11.53, 0.05, 31.65], [-1.85, 2.75, 31.65], [-4.62, 2.84, 30.8], [0.92, 2.66, 30.8], [-2.13, 4.6, 29.47], [-1.62, 0.87, 29.51], [0.25, 6.33, 29.28], [-0.16, 9.89, 29.42], [-4.92, 2.64, 27.72], [-10.39, 2.93, 27.72], [-0.01, 8.2, 27.06], [-5.71, -0.14, 27.3], [-0.92, 5.55, 26.02], [-3.16, 0.05, 26.37], [-5.9, 3.5, 24.71], [-0.52, 4.4, 22.88]], "largest_force_eV_per_A": 0.047}, "notes_on_the_results": {"warnings": ["The joined cell has rearranged, moving an atom of Te in TaTe₄ by 3.5 Å, and another search could end elsewhere.", "The crystals have begun to react or mix, and the values include that. These atoms have lost at least half of their shortest bonds to their own crystal, and are bonded to the other: 2 Te of TaTe₄ (from Ta to Zr)."]}, "run_times": ["structure search with the learned potential PET-MAD and D3 (141 atoms): 239 s on 16 vCPUs (AMD EPYC).", "r²SCAN+rVV10 relaxation of a slab in our DFT code, 3 runs (60 to 141 atoms): 97 to 1,215 s each on 16 vCPUs (Intel Xeon).", "r²SCAN+rVV10 single point of a slab in our DFT code (141 atoms): 268 s on 60 vCPUs (Intel Xeon).", "r²SCAN+rVV10 single point of a slab in our DFT code, 2 runs (60 to 81 atoms): 172 to 390 s each on 16 vCPUs (Intel Xeon)."]}